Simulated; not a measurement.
{"subject": "A step of wet etching: the Si–Ge bond of Si(GeH₃)₃–GeH₃, attacked in water by F⁻, with 3 further water molecules", "context": "The cluster is a free molecule that stands for one site of SiGe, with no lattice to hold it. The etchant is met in ammonium fluoride and buffered HF. Clusters and etchants are crossed systematically, so this needn't be a workable etch, and one step's rate isn't a film's etch rate.", "cluster_smiles": "[GeH3][Si:1]([GeH3])([GeH3])[GeH3:2]", "etchant_smiles": "[F-:3]", "numbered_atoms": "1 is the centre, 2 leaves it, and 3 or an atom like it attacks. Protons on N, O, S and halogens are free to move, so the names are of the starting forms.", "total_charge": -1, "method": {"search": "A learned potential (OrbMol-v2), with a correction for the solvent that we fitted to DFT, searched at random for the complexes, intermediates and saddles, with protons passing directly or by way of the other molecules. It kept only paths on which the named etchant breaks the named bond, though a water may bind the centre too, and which leave the cluster's other bonds whole. So an attack by another of the molecules, on another bond or on a capping group may be faster. Most of that search ran on a quicker network that we taught to copy the potential, which then refined the lowest. All structures are closed shells, so no path by way of radicals, or of the solid's own electrons and holes, was searched.", "structures_and_vibrations": "B3LYP-D4 in PySCF, in a C-PCM continuum of water with SMD's radii (but at least 2 Å for metals), then converged the lowest candidates, followed each saddle downhill to both its ends by relaxations in short steps, and gave the vibrations, by differences of its forces. Its basis is def2-SVP on H to F, and def2-TZVP on heavier atoms without the main groups' f functions, with diffuse functions on N, chalcogens and halogens. Every structure, vibration and energy here is from DFT or beyond. ", "energies": "Final energies are single points by PySCF, in the def2-TZVPD basis with density fitting, in SMD's continuum of water at 25 °C, with SMD18's radii for Br and I and at least 2 Å for each metal. Elements past Kr have def2's scalar-relativistic core potentials, and there is no other relativity, no spin–orbit coupling and no counterpoise correction. The second continuum is C-PCM, with 1.2 times the van der Waals radii (1.32 Å for H, and at least 2.4 Å for metals) and no surface tensions. The values in a vacuum are on the same structures. There most ions with two or more negative charges don't bind their last electrons, which only the basis holds in. CCSD(T) is a composite estimate of its basis limit in a vacuum, with ωB97M-V's solvation energy added: Hartree–Fock in quadruple zeta, MP2's correlation extrapolated from triple and quadruple zeta (both by PySCF), and Psi4's DLPNO-CCSD(T) less its local MP2 in triple zeta, with its normal cut-offs, but for a tight one on pairs and looser ones on triples. The bases are jun-cc-pV(n+d)Z for H, B to F and Al to Cl, cc-pwCVnZ for the d block, and aug-cc-pwCVnZ less its highest diffuse shell for the heavier p block, with core potentials from Cu on. The d block's outer cores and the heavier p block's d shells are correlated, and other cores are frozen. On 14 small reactions of ours, the local approximation was 0.014 eV (0.6% of their mean size) from canonical CCSD(T) on average, and at most 0.04 eV (3%), and bound every complex a little too weakly.", "charges_and_bond_orders": "Charges, Wiberg's bond orders (both in intrinsic atomic orbitals) and frontier levels are ωB97M-V's in SMD. Atoms are numbered by their lines in that point's own structure, and angles are in degrees.", "free_energies": "A free energy adds to each method's energy the zero-point and thermal terms of a rigid rotor and harmonic oscillator, with Grimme's free-rotor entropy for soft modes, at 1 mol/L. Each state is the lowest arrangement that was found for it, with no symmetry number or entropy of conformers, so values are for one bond. Changes of conformer and of hydrogen bonds, the moves of protons away from an intermediate's centre or within the reactants' and products' complexes, and a metal's uptake of water are all taken to be fast.", "barriers_and_rates": "The barrier is the largest rise in free energy along the path, from the separate reactants, their complex, or any intermediate that is reached before that rise's top. B3LYP-D4, with estimated thermal terms, judges which minima off the path are so reached. But where such a minimum seemed deep enough to raise the barrier, and its way in lay within about 30 kJ/mol of that top, ωB97M-V at 25 °C settles it for all methods. Every method's barrier is along the path that is lowest by ωB97M-V, which needn't be its own lowest. Rates are Eyring's, with no tunnelling or recrossing. The continuum is that of pure water at 25 °C at every temperature, which is a rough stand-in for a hot or concentrated bath, and its own entropy is counted in the energy. Bringing molecules together costs a gas's entropy here, so a barrier from the separate reactants probably grows too fast with temperature, by roughly 15 kJ/mol in 100 K, and these rates give no reliable activation energy."}, "known_errors": "These calculations missed their check against measurements, in every method. On 31 measured rates of molecules in water, ωB97M-V's barriers are 13 kJ/mol (17%) off on average, which is over a hundredfold in rate. It orders 49 of 53 clearly different pairs of molecules' rates rightly, but its differences are about as far off as the measured ones are large. Against 19 etch rates of Si, Ge and their compounds, each taken as one site's barrier, it's 27 kJ/mol (30%) off, and orders only 16 of 21 clear pairs rightly, so it doesn't predict selectivities. Its 22 activation energies are 30 kJ/mol (51%) too low on average. No molecule tested an oxidation, fluoride's attack on Si, or any bond of Si or Ge but Si–O, and nothing tested HfO₂, ZrO₂, a low-k film or any III–V compound but AlN. For bonds of Ge, ωB97M-V rightly makes SiGe slower than Si in TMAH, but with a barrier 40 kJ/mol (46%) too high. That of Ge in H₂O₂ is 57 (83%) too high, which wrongly makes it slower than Si there, though it really etches far faster. In our own tests, three new searches in place of the one, with an earlier and less thorough way of following them up, moved 102 barriers by 4 kJ/mol (6%) on average, 13 of them by over 10, and by at most 26. Converging and vibrating the structures again in a triple-zeta basis on every atom moved 21 smaller cases' barriers by 1.2 kJ/mol (1.4%) on average, and by at most 4. The forces leave out the grid's response. Adding it, on a finer grid, moved 34 structures' free energies by 0.3 kJ/mol on average (0.4% of a typical barrier), and by at most 3.", "separate_reactants": {"about": "The zero of every level is the cluster alone at 1 mol/L, and the etchant together with its waters at 1 mol/L, each in the continuum.", "cluster": {"centre": "Si2", "centre's_charge": -0.01, "centre's_neighbours": [{"atoms": "Si2–Ge5", "group": "GeH₃, which leaves", "length_ang": 2.39, "bond_order": 0.99, "charge": 0.26}, {"atoms": "Si2–Ge1", "group": "GeH₃", "length_ang": 2.391, "bond_order": 0.99, "charge": 0.26, "angle_from_the_leaving_atom": 110}, {"atoms": "Si2–Ge3", "group": "GeH₃", "length_ang": 2.39, "bond_order": 0.99, "charge": 0.26, "angle_from_the_leaving_atom": 110}, {"atoms": "Si2–Ge4", "group": "GeH₃", "length_ang": 2.39, "bond_order": 0.99, "charge": 0.26, "angle_from_the_leaving_atom": 109}], "highest_filled_eV": -9.429, "lowest_empty_eV": 1.187}, "etchant_with_its_waters": {"molecules": "F⁻ + 3 H₂O", "highest_filled_eV": -11.043, "imaginary_modes_counted_as_real_per_cm": ["44i"]}}, "mechanism": "associative: the centre takes a new group, and the bond breaks afterwards", "lowest_path_found": [{"point": "the reactants' complex", "molecules": "Ge₄SiH₁₂ + F⁻ + 3 H₂O", "free_energy_at_25_C_kJ_per_mol": {"ωB97M-V": 31.0, "PBE0-D3(BJ)": 30.5, "r²SCAN-D4": 30.7, "LC-ωPBE-D3(BJ)": 31.5, "ωB97M-V in C-PCM": 43.8}, "energy_without_thermal_terms_by_ωB97M-V_kJ_per_mol": -25.0, "centre": "Si2", "centre's_charge": -0.02, "centre's_neighbours": [{"atoms": "Si2–Ge5", "group": "GeH₃, which leaves", "length_ang": 2.39, "bond_order": 0.99, "charge": 0.25}, {"atoms": "Si2–Ge1", "group": "GeH₃", "length_ang": 2.39, "bond_order": 0.99, "charge": 0.26, "angle_from_the_leaving_atom": 109}, {"atoms": "Si2–Ge3", "group": "GeH₃", "length_ang": 2.391, "bond_order": 0.99, "charge": 0.25, "angle_from_the_leaving_atom": 112}, {"atoms": "Si2–Ge4", "group": "GeH₃", "length_ang": 2.391, "bond_order": 0.99, "charge": 0.26, "angle_from_the_leaving_atom": 109}], "imaginary_modes_counted_as_real_per_cm": ["75i"]}, {"point": "saddle 1", "what": "Between the two ends of its descents, Si2–F6 forms.", "unstable_mode_per_cm": "83i", "that_mode_mostly_changes": ["Si2–F6"], "free_energy_at_25_C_kJ_per_mol": {"ωB97M-V": 67.5, "PBE0-D3(BJ)": 78.0, "r²SCAN-D4": 70.8, "LC-ωPBE-D3(BJ)": 80.2, "ωB97M-V in C-PCM": 60.4}, "energy_without_thermal_terms_by_ωB97M-V_kJ_per_mol": -0.4, "centre": "Si2", "centre's_charge": 0.23, "centre's_neighbours": [{"atoms": "Si2–Ge5", "group": "GeH₃, which leaves", "length_ang": 2.391, "bond_order": 0.96, "charge": 0.24}, {"atoms": "Si2–Ge1", "group": "GeH₃", "length_ang": 2.473, "bond_order": 0.84, "charge": 0.07, "angle_from_the_leaving_atom": 97}, {"atoms": "Si2–Ge3", "group": "GeH₃", "length_ang": 2.39, "bond_order": 0.97, "charge": 0.23, "angle_from_the_leaving_atom": 125}, {"atoms": "Si2–Ge4", "group": "GeH₃", "length_ang": 2.388, "bond_order": 0.96, "charge": 0.24, "angle_from_the_leaving_atom": 116}, {"atoms": "Si2–F6", "group": "F", "length_ang": 2.131, "bond_order": 0.17, "charge": -0.71, "hydrogen_bonds_accepted": 1, "angle_from_the_leaving_atom": 82}]}, {"point": "intermediate 1", "what": "an adduct", "molecules": "Ge₄SiH₁₂F⁻ + 3 H₂O", "free_energy_at_25_C_kJ_per_mol": {"ωB97M-V": 60.4, "PBE0-D3(BJ)": 67.6, "r²SCAN-D4": 62.6, "LC-ωPBE-D3(BJ)": 76.8, "ωB97M-V in C-PCM": 50.0}, "energy_without_thermal_terms_by_ωB97M-V_kJ_per_mol": -2.5, "centre": "Si2", "centre's_charge": 0.38, "centre's_neighbours": [{"atoms": "Si2–Ge5", "group": "GeH₃, which leaves", "length_ang": 2.395, "bond_order": 0.95, "charge": 0.21}, {"atoms": "Si2–Ge1", "group": "GeH₃", "length_ang": 2.574, "bond_order": 0.71, "charge": -0.03, "angle_from_the_leaving_atom": 89}, {"atoms": "Si2–Ge3", "group": "GeH₃", "length_ang": 2.394, "bond_order": 0.95, "charge": 0.2, "angle_from_the_leaving_atom": 121}, {"atoms": "Si2–Ge4", "group": "GeH₃", "length_ang": 2.395, "bond_order": 0.95, "charge": 0.21, "angle_from_the_leaving_atom": 120}, {"atoms": "Si2–F6", "group": "F", "length_ang": 1.866, "bond_order": 0.29, "charge": -0.67, "hydrogen_bonds_accepted": 1, "angle_from_the_leaving_atom": 91}]}, {"point": "held point 1", "what": "No lower saddle was found for this part, in which Si2–Ge5 breaks. In its place this is the structure relaxed with Si2–Ge5 held apart, from which DFT falls to the bonded side when it's let go.", "force_left_on_that_bond_eV_per_ang": 0.15, "free_energy_at_25_C_kJ_per_mol": {"ωB97M-V": 91.0, "PBE0-D3(BJ)": 109.4, "r²SCAN-D4": 101.1, "LC-ωPBE-D3(BJ)": 120.3, "ωB97M-V in C-PCM": 87.2}, "energy_without_thermal_terms_by_ωB97M-V_kJ_per_mol": 33.6, "centre": "Si2", "centre's_charge": 0.61, "centre's_neighbours": [{"atoms": "Si2–Ge5", "group": "GeH₃, which leaves", "length_ang": 3.905, "bond_order": 0.06, "charge": -0.41}, {"atoms": "Si2–Ge1", "group": "GeH₃", "length_ang": 2.399, "bond_order": 0.97, "charge": 0.22, "angle_from_the_leaving_atom": 84}, {"atoms": "Si2–Ge3", "group": "GeH₃", "length_ang": 2.401, "bond_order": 0.96, "charge": 0.22, "angle_from_the_leaving_atom": 72}, {"atoms": "Si2–Ge4", "group": "GeH₃", "length_ang": 2.402, "bond_order": 0.96, "charge": 0.22, "angle_from_the_leaving_atom": 75}, {"atoms": "Si2–F6", "group": "F", "length_ang": 1.681, "bond_order": 0.55, "charge": -0.59, "hydrogen_bonds_accepted": 1, "angle_from_the_leaving_atom": 174}]}, {"point": "intermediate 2", "what": "an intermediate with the bond broken and a new group on the centre", "molecules": "Ge₃SiH₉F + GeH₃⁻ + 3 H₂O", "free_energy_at_25_C_kJ_per_mol": {"ωB97M-V": 83.7, "PBE0-D3(BJ)": 94.1, "r²SCAN-D4": 89.9, "LC-ωPBE-D3(BJ)": 111.3, "ωB97M-V in C-PCM": 81.0}, "energy_without_thermal_terms_by_ωB97M-V_kJ_per_mol": 23.2, "centre": "Si2", "centre's_charge": 0.62, "centre's_neighbours": [{"atoms": "Si2–Ge5", "group": "GeH₃, which leaves", "length_ang": 3.828, "bond_order": 0.06, "charge": -0.32}, {"atoms": "Si2–Ge1", "group": "GeH₃", "length_ang": 2.397, "bond_order": 0.96, "charge": 0.22, "angle_from_the_leaving_atom": 79}, {"atoms": "Si2–Ge3", "group": "GeH₃", "length_ang": 2.397, "bond_order": 0.96, "charge": 0.23, "angle_from_the_leaving_atom": 77}, {"atoms": "Si2–Ge4", "group": "GeH₃", "length_ang": 2.398, "bond_order": 0.96, "charge": 0.22, "angle_from_the_leaving_atom": 76}, {"atoms": "Si2–F6", "group": "F", "length_ang": 1.681, "bond_order": 0.53, "charge": -0.62, "hydrogen_bonds_accepted": 0, "angle_from_the_leaving_atom": 178}]}, {"point": "saddle 2", "what": "Between the two ends of its descents, Si2–O7 forms and H22 moves from O7 to Ge5.", "unstable_mode_per_cm": "1298i", "that_mode_mostly_changes": ["O7–H22", "Ge5–H22"], "free_energy_at_25_C_kJ_per_mol": {"ωB97M-V": 104.7, "PBE0-D3(BJ)": 119.5, "r²SCAN-D4": 102.4, "LC-ωPBE-D3(BJ)": 125.3, "ωB97M-V in C-PCM": 93.9}, "energy_without_thermal_terms_by_ωB97M-V_kJ_per_mol": 57.3, "centre": "Si2", "centre's_charge": 0.7, "centre's_neighbours": [{"atoms": "Si2–Ge5", "group": "GeH₃, which leaves", "length_ang": 4.26, "bond_order": 0, "charge": -0.14}, {"atoms": "Si2–Ge1", "group": "GeH₃", "length_ang": 2.4, "bond_order": 0.94, "charge": 0.19, "angle_from_the_leaving_atom": 71}, {"atoms": "Si2–Ge3", "group": "GeH₃", "length_ang": 2.397, "bond_order": 0.94, "charge": 0.2, "angle_from_the_leaving_atom": 71}, {"atoms": "Si2–Ge4", "group": "GeH₃", "length_ang": 2.397, "bond_order": 0.94, "charge": 0.2, "angle_from_the_leaving_atom": 133}, {"atoms": "Si2–F6", "group": "F", "length_ang": 1.791, "bond_order": 0.4, "charge": -0.68, "hydrogen_bonds_accepted": 0, "angle_from_the_leaving_atom": 138}, {"atoms": "Si2–O7", "group": "OH₂", "length_ang": 1.951, "bond_order": 0.39, "charge": -0.77, "hydrogen_bonds_accepted": 1, "angle_from_the_leaving_atom": 42}], "other_changing_bonds": [{"atoms": "Ge5–H22", "length_ang": 1.859, "bond_order": 0.54}, {"atoms": "O7–H22", "length_ang": 1.248, "bond_order": 0.39}]}, {"point": "the products' complex", "molecules": "Ge₃SiH₁₀OF⁻ + GeH₄ + 2 H₂O", "free_energy_at_25_C_kJ_per_mol": {"ωB97M-V": 3.2, "PBE0-D3(BJ)": 30.3, "r²SCAN-D4": 10.0, "LC-ωPBE-D3(BJ)": 28.1, "ωB97M-V in C-PCM": -9.2}, "energy_without_thermal_terms_by_ωB97M-V_kJ_per_mol": -52.5, "centre": "Si2", "centre's_charge": 0.92, "centre's_neighbours": [{"atoms": "Si2–Ge5", "group": "GeH₄, which leaves", "length_ang": 4.341, "bond_order": 0, "charge": 0.39}, {"atoms": "Si2–Ge1", "group": "GeH₃", "length_ang": 2.539, "bond_order": 0.72, "charge": -0.02}, {"atoms": "Si2–Ge3", "group": "GeH₃", "length_ang": 2.412, "bond_order": 0.89, "charge": 0.12}, {"atoms": "Si2–Ge4", "group": "GeH₃", "length_ang": 2.408, "bond_order": 0.89, "charge": 0.14}, {"atoms": "Si2–F6", "group": "F", "length_ang": 1.814, "bond_order": 0.37, "charge": -0.64, "hydrogen_bonds_accepted": 1}, {"atoms": "Si2–O7", "group": "OH", "length_ang": 1.684, "bond_order": 0.72, "charge": -0.91, "hydrogen_bonds_accepted": 0}], "imaginary_modes_counted_as_real_per_cm": ["9i"]}], "barrier": {"at_25_C_kJ_per_mol": {"ωB97M-V": 104.7, "PBE0-D3(BJ)": 119.5, "r²SCAN-D4": 102.4, "LC-ωPBE-D3(BJ)": 125.3, "ωB97M-V in C-PCM": 93.9}, "range_over_the_methods_kJ_per_mol": 31.4, "that_range_as_percent_of_ωB97M-V's_barrier": 30, "by_ωB97M-V_it_runs": "from the separate reactants to saddle 2", "its_parts_by_ωB97M-V_kJ_per_mol": {"energy_in_a_vacuum": -26.6, "the_continuum": 83.9, "zero_point_energy": -9.7, "thermal_enthalpy": 0.2, "minus_T_times_entropy": 56.8}, "the_same_rise_by_the_structures'_B3LYP-D4_kJ_per_mol": 127.6}, "rates": [{"celsius": 25, "barrier_by_ωB97M-V_kJ_per_mol": 104.7, "log10_of_the_rate_per_second_with_1_mol_per_L_of_etchant": {"ωB97M-V": -5.5, "PBE0-D3(BJ)": -8.1, "r²SCAN-D4": -5.2, "LC-ωPBE-D3(BJ)": -9.2, "ωB97M-V in C-PCM": -3.7}, "log10_of_the_dilute_rate_constant_from_the_separate_reactants_by_ωB97M-V_L_per_mol_s": -5.5}, {"celsius": 80, "barrier_by_ωB97M-V_kJ_per_mol": 114.7, "log10_of_the_rate_per_second_with_1_mol_per_L_of_etchant": {"ωB97M-V": -4.1, "PBE0-D3(BJ)": -6.3, "r²SCAN-D4": -3.8, "LC-ωPBE-D3(BJ)": -7.2, "ωB97M-V in C-PCM": -2.5}}], "net_reaction": {"about": "That bond's reaction with the neutral reagent, between separate molecules in the continuum with no explicit water, each at 1 mol/L but for water, which is pure. Against eight measured equilibria, ωB97M-V's net reactions are 28 kJ/mol (109%) too favourable for the four in which HF replaces a borate's OH, and 6 (47%) off on average for the rest. Against the NBS tables (Wagman et al., J. Phys. Chem. Ref. Data 11, Suppl. 2, 1982), ωB97M-V in SMD hydrates a lone HF 14 kJ/mol (43%) too weakly, and a water 4 kJ/mol (16%) too strongly, which by itself makes the side with HF too high.", "smiles": "F + [GeH3][Si]([GeH3])([GeH3])[GeH3] >> F[Si]([GeH3])([GeH3])[GeH3] + [GeH4]", "free_energy_at_25_C_kJ_per_mol": {"ωB97M-V": -72.3, "PBE0-D3(BJ)": -52.2, "r²SCAN-D4": -69.0, "LC-ωPBE-D3(BJ)": -60.0, "CCSD(T)": -64.9, "ωB97M-V in C-PCM": -71.3}, "energy_without_thermal_terms_by_ωB97M-V_kJ_per_mol": -59.8}, "other_saddles_or_held_points": {"about": "These are the structures' own B3LYP-D4 energies, with no thermal terms, above the reactants' complex. None is on the paths above.", "list": [{"between": ["the reactants' complex", "intermediate 2"], "is_a_saddle": true, "energy_kJ_per_mol": 89.8, "changing_bonds_ang": ["Si–Ge 3.10"]}]}, "starts_in_the_search": 8613, "series": ["Si–GeH₃, with H or GeH₃ on the centre, in which what changes is the number of GeH₃ groups on the centre", "Si–GeH₃, with OH or GeH₃ on the centre, in which what changes is the number of GeH₃ groups on the centre", "Si–GeH₃, with F or GeH₃ on the centre, in which what changes is the number of GeH₃ groups on the centre", "Si–GeH₃, with GeH₃ or OSiH₃ on the centre, in which what changes is the number of OSiH₃ groups on the centre", "Si(GeH₃)₃–GeH₃ with each etchant"], "structures_ang": {"the separate cluster": ["Ge 1.841 -1.456 0.457", "Si -0.002 -0.003 0.002", "Ge -2.052 -1.191 0.312", "Ge 0.139 0.776 -2.253", "Ge 0.071 1.870 1.486", "H 1.792 -1.970 1.913", "H 1.818 -2.680 -0.484", "H 3.182 -0.719 0.255", "H -2.167 -1.719 1.758", "H -2.137 -2.396 -0.649", "H -3.263 -0.273 0.038", "H 0.094 -0.407 -3.244", "H -1.035 1.722 -2.582", "H 1.457 1.546 -2.484", "H 1.375 2.672 1.290", "H -1.120 2.818 1.228", "H 0.008 1.409 2.958"], "the reactants' complex": ["Ge -1.457 2.422 1.586", "Si 0.337 0.873 1.288", "Ge 1.308 1.224 -0.869", "Ge 2.005 1.254 2.958", "Ge -0.506 -1.350 1.535", "F -0.915 -1.632 -2.522", "O 1.124 -1.099 -4.022", "O -2.680 0.129 -1.826", "O -0.403 -3.929 -1.448", "H -2.552 2.195 0.520", "H -0.960 3.878 1.455", "H -2.106 2.260 2.978", "H 2.176 2.502 -0.847", "H 2.215 0.042 -1.274", "H 0.227 1.402 -1.952", "H 3.183 0.270 2.796", "H 2.563 2.690 2.855", "H 1.417 1.068 4.374", "H 0.565 -2.390 1.137", "H -0.887 -1.605 3.010", "H -1.759 -1.586 0.670", "H 1.753 -0.642 -3.443", "H 0.339 -1.287 -3.433", "H -1.977 -0.539 -2.063", "H -2.324 0.617 -1.069", "H -0.084 -3.736 -0.554", "H -0.604 -3.032 -1.840"], "saddle 1": ["Ge 1.559 0.664 2.301", "Si 1.039 -0.083 0.002", "Ge -0.384 -1.873 0.698", "Ge 3.239 -0.732 -0.660", "Ge 0.275 2.029 -0.820", "F 0.607 -0.673 -2.000", "O -1.870 -0.558 -2.702", "O -2.423 1.589 1.640", "O -3.297 -0.047 -0.422", "H 2.135 -0.425 3.259", "H 0.327 1.228 3.080", "H 2.603 1.821 2.378", "H 0.511 -2.980 1.314", "H -1.353 -1.438 1.823", "H -1.227 -2.545 -0.408", "H 3.747 0.134 -1.838", "H 4.290 -0.601 0.472", "H 3.282 -2.204 -1.136", "H 0.262 3.132 0.267", "H -1.137 1.988 -1.442", "H 1.237 2.519 -1.931", "H -2.763 -0.234 -1.237", "H -2.107 -1.439 -3.028", "H -2.637 0.985 0.891", "H -1.565 1.285 1.974", "H -0.904 -0.624 -2.448", "H -3.447 -0.919 -0.026"], "intermediate 1": ["Ge 1.985 0.656 2.103", "Si 1.104 -0.183 -0.166", "Ge -0.328 -1.717 0.987", "Ge 3.326 -0.863 -0.743", "Ge 0.379 2.045 -0.665", "F 0.484 -0.778 -1.821", "O -2.030 -0.540 -2.647", "O -3.136 1.684 1.194", "O -3.610 -0.507 -0.419", "H 2.864 -0.345 2.932", "H 0.900 1.085 3.150", "H 2.904 1.925 2.046", "H 0.517 -2.685 1.854", "H -1.270 -0.978 1.968", "H -1.226 -2.598 0.082", "H 4.329 0.303 -0.555", "H 3.810 -1.998 0.194", "H 3.508 -1.378 -2.195", "H -0.365 2.679 0.539", "H -0.558 2.183 -1.891", "H 1.599 2.964 -0.927", "H -3.031 -0.533 -1.223", "H -2.222 -1.329 -3.176", "H -3.258 0.903 0.603", "H -2.214 1.951 1.061", "H -1.090 -0.645 -2.361", "H -3.368 -1.302 0.080"], "held point 1": ["Ge 0.817 -2.082 -0.041", "Si -0.125 -0.301 1.261", "Ge -0.131 1.998 0.569", "Ge -2.263 -0.974 2.123", "Ge -2.597 0.054 -1.741", "F 0.902 -0.279 2.591", "O 3.100 0.959 -1.411", "O 0.716 0.175 -2.720", "O 3.351 0.769 1.429", "H -0.118 -2.550 -1.167", "H 1.007 -3.262 0.944", "H 2.196 -1.737 -0.628", "H 0.701 2.785 1.615", "H -1.570 2.548 0.612", "H 0.470 2.271 -0.815", "H -3.162 0.241 2.427", "H -2.998 -1.889 1.125", "H -2.055 -1.763 3.436", "H -3.304 -1.353 -2.030", "H -3.732 0.574 -0.744", "H -3.212 0.785 -3.029", "H 3.060 0.838 -0.441", "H 2.228 0.672 -1.755", "H -0.172 0.173 -2.283", "H 0.824 -0.735 -3.035", "H 2.657 0.389 1.994", "H 3.408 1.695 1.713"], "intermediate 2": ["Ge 1.125 -1.112 3.259", "Si -0.474 0.298 2.164", "Ge 0.321 2.482 1.581", "Ge -1.842 -0.779 0.516", "Ge 1.947 -0.429 -0.711", "F -1.587 0.624 3.382", "O -0.104 1.495 -2.682", "O -1.995 -0.324 -3.505", "O 0.239 -2.050 -3.376", "H 1.162 -2.519 2.628", "H 0.747 -1.275 4.753", "H 2.544 -0.515 3.192", "H 0.033 2.808 0.101", "H -0.381 3.558 2.444", "H 1.841 2.607 1.810", "H -1.133 -1.969 -0.158", "H -3.133 -1.306 1.187", "H -2.265 0.217 -0.583", "H 2.349 -1.857 -0.120", "H 0.995 -0.068 0.550", "H 3.215 0.331 -0.105", "H 0.538 0.882 -2.247", "H -0.380 2.090 -1.966", "H -1.399 0.401 -3.194", "H -2.544 -0.528 -2.732", "H -0.588 -1.525 -3.459", "H 0.769 -1.536 -2.731"], "saddle 2": ["Ge 0.158 -2.430 -0.859", "Si 0.654 -0.763 0.795", "Ge -0.989 -0.179 2.439", "Ge 2.821 0.260 0.836", "Ge -2.987 0.238 -1.178", "F 1.247 -2.037 1.904", "O -0.021 0.662 -0.355", "O 0.132 3.112 0.914", "O 1.443 0.793 -2.691", "H 0.074 -1.885 -2.306", "H 1.213 -3.566 -0.868", "H -1.203 -3.116 -0.577", "H -1.967 -1.356 2.678", "H -0.313 0.090 3.808", "H -1.854 1.062 2.116", "H 3.021 1.424 -0.163", "H 3.931 -0.781 0.540", "H 3.136 0.824 2.245", "H -3.316 -0.257 -2.641", "H -3.782 -0.845 -0.350", "H -4.002 1.443 -1.074", "H -1.211 0.517 -0.704", "H 0.477 0.745 -1.206", "H -0.501 3.018 1.640", "H 0.077 2.248 0.441", "H 2.354 0.902 -2.373", "H 1.405 -0.122 -3.011"], "the products' complex": ["Ge -0.574 -0.821 -2.819", "Si -0.911 -0.516 -0.321", "Ge 0.766 -2.184 0.154", "Ge -3.162 -1.362 -0.466", "Ge 2.982 1.394 -0.127", "F -1.138 -0.241 1.458", "O -0.575 1.119 -0.542", "O 0.560 0.925 3.167", "O -0.395 2.980 1.559", "H -0.525 -2.297 -3.342", "H -1.655 -0.179 -3.759", "H 0.756 -0.223 -3.394", "H 1.283 -2.242 1.617", "H 2.023 -2.066 -0.745", "H 0.184 -3.593 -0.147", "H -4.100 -0.339 -1.163", "H -3.220 -2.635 -1.350", "H -3.863 -1.731 0.871", "H 2.481 0.413 0.943", "H 2.611 0.870 -1.523", "H 2.351 2.777 0.098", "H 1.463 0.745 2.864", "H 4.515 1.515 -0.018", "H -0.577 1.697 0.254", "H -0.011 0.380 2.579", "H -1.256 3.241 1.918", "H -0.014 2.374 2.236"]}, "run_times": ["search by a learned potential (OrbMol-v2) plus a model of solvation (27 atoms): 690 s on 32 vCPUs (AMD EPYC).", "convergence of saddles, with the descents to their ends, by B3LYP-D4 in C-PCM water, in PySCF, 7 runs (27 atoms): 319 to 2,063 s each on 16 vCPUs (AMD EPYC, Intel Xeon).", "relaxation of the lowest candidates by B3LYP-D4 in C-PCM water, in PySCF, 6 runs (27 atoms): 57 to 938 s each on 16 vCPUs (AMD EPYC).", "vibrations by B3LYP-D4 in C-PCM water, in PySCF, 7 runs (27 atoms): 693 to 886 s each on 32 vCPUs (AMD EPYC, Intel Xeon).", "search by a learned potential (OrbMol-v2) plus a model of solvation, 3 runs (10 to 17 atoms): 27 to 170 s each on 16 vCPUs (AMD EPYC, Intel Xeon).", "relaxation of the lowest candidates by B3LYP-D4 in C-PCM water, in PySCF, 2 runs (14 to 17 atoms): 53 to 55 s each on 8 vCPUs (AMD EPYC, Intel Xeon).", "vibrations by B3LYP-D4 in C-PCM water, in PySCF, 2 runs (14 to 17 atoms): 183 to 313 s each on 16 vCPUs (AMD EPYC, Intel Xeon).", "relaxation of the lowest candidates by B3LYP-D4 in C-PCM water, in PySCF, 3 runs (2 to 10 atoms): 12 to 149 s each on 4 vCPUs (AMD EPYC, Intel Xeon).", "vibrations by B3LYP-D4 in C-PCM water, in PySCF, 3 runs (2 to 10 atoms): 7 to 75 s each on 4 vCPUs (AMD EPYC, Intel Xeon).", "search by a learned potential (OrbMol-v2) plus a model of solvation, 2 runs (2 to 5 atoms): 11 to 15 s each on 4 vCPUs (AMD EPYC).", "def2-TZVPD single points in PySCF, in four functionals in SMD water, and in ωB97M-V also in C-PCM and a vacuum, 7 runs (27 atoms): 467 to 776 s each on 8 vCPUs (AMD EPYC, Intel Xeon).", "def2-TZVPD single points in PySCF, in four functionals in SMD water, and in ωB97M-V also in C-PCM and a vacuum, 5 runs (2 to 17 atoms): 11 to 274 s each on 4 vCPUs (AMD EPYC, Intel Xeon)."]}